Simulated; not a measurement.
{"formula": "Bi2Se3", "space_group": "P2_1/m", "property": "spin–orbit splittings at the band edges", "method": {"name": "r²SCAN with spin–orbit coupling", "program": "dft", "known_error": "In our tests on 11 semiconductors with no atom heavier than tellurium, r²SCAN's split-off energies were typically 5% under the measured ones (in Carrier and Wei, arXiv:cond-mat/0403409), while its gaps are usually too narrow, and its spin splittings have had only one test against measurement (Sakano et al., arXiv:1205.3005)."}, "notes": ["The bands, and so the gap, were made self-consistent with spin–orbit coupling, with no atom moved.", "The crystal has an inversion, which with time reversal keeps every level twofold, so no band's spins are split.", "Coordinates of k are in the reciprocal axes of the conventional cell.", "The remaining notes are on the crystal's structure and ground state.", "The ground state's two gaps alone don't show whether spin–orbit coupling has inverted the bands.", "Without spin–orbit coupling, the gap in r²SCAN+rVV10 of a compound of Pb, Bi or Po can be far wider than the real one, as it is in PbTe and Bi₂Te₃.", "With spin–orbit coupling a gap in r²SCAN+rVV10 is usually too narrow, unless the bands are inverted, so it needn't be nearer the real one than the gap without."], "caution": "Some of these results are doubtful; see the notes after them.", "structure": {"cell": {"a": 7.186, "b": 4.129, "c": 10.518, "beta": 99.43}, "sites": [["Bi", "2e", 0.1417, 0.25, 0.1412], ["Bi", "2e", 0.2668, 0.25, 0.5168], ["Se", "2e", 0.5306, 0.25, 0.3313], ["Se", "2e", 0.7614, 0.25, 0.0248], ["Se", "2e", 0.9483, 0.25, 0.6626]], "relaxed_in": "r²SCAN+rVV10", "starting_structure": "a calculated one from the Open Quantum Materials Database"}, "values": {"r²SCAN_gap_without_the_coupling_eV": 0.96, "r²SCAN_gap_with_the_coupling_eV": 0.47, "valence_top_at": "near k = (0, 0.27, 0)", "conduction_bottom_at": "Γ", "valence_spin_splitting_meV": 0, "valence_spin_splitting_coefficient_α_eV_Å": 0, "conduction_spin_splitting_meV": 0, "conduction_spin_splitting_coefficient_α_eV_Å": 0}, "measured": ["Measured on Bi2Se3 (phase not stated): band gap 0.3 eV (bulk, approximate).", "Measured on Bi2Se3 (tetradymite, R-3m): band gap 0.27 eV (298 K)."], "ground_state": {"method": "r²SCAN+rVV10", "program": "dft", "energy_above_hull_meV_per_atom": 36, "magnetic_order": "none"}, "notes_on_the_results": {"notes": ["In so narrow a gap the coupling may have inverted the bands, which this calculation doesn't check.", "Without the coupling, neither edge is a threefold level that lies clear of the other bands, so no split-off energy is given.", "The remaining notes are on the crystal's structure and ground state.", "The crystal lies 36 meV per atom above another structure of this formula, a measured one (COD 9011965) in space group R-3m."]}, "run_times": {"this_property": ["r²SCAN single point, 2 runs (10 atoms): 13 s (36 k-points) and 19 s (144 k-points) on 4 vCPUs (AMD EPYC).", "r²SCAN single point with band energies (10 atoms, 36 k-points, bands at 89 k-points): 12 s on 16 vCPUs (AMD EPYC).", "r²SCAN single point with band energies (10 atoms, 36 k-points, bands at 36 k-points): 18 s on 4 vCPUs (AMD EPYC).", "r²SCAN+SOC single point with band energies (10 atoms, 36 k-points, with a search for the band edges over many further k-points): 20 s on 16 vCPUs (AMD EPYC).", "Together these used 12 vCPU-minutes."]}}